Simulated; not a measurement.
{"formula": "Nb2VPd9", "space_group": "P4/mmm", "property": "magnetocrystalline anisotropy and orbital moments", "method": {"name": "r²SCAN with spin–orbit coupling, in the projected form, by second variation, summed by tetrahedra", "program": "dft", "known_error": "On 20 ferromagnetic metals in our tests, given their measured structures and orders, it had the measured easy direction for 16 and the anisotropy constant within a factor of two for 10, but another order can reverse its sign. r²SCAN has no unique form for spins that can tilt. On 60 random magnets with small cells, in the DFT code but with smearing, older PAW data and coarser k-meshes, the spin–orbit part in its multicollinear form, which we trust less, differed from the projected form's by a median of 21%, and had the other sign for 6. In the projected form, second variation came within 10% of self-consistent runs for 56 of the 58 of those that had both."}, "notes": ["In the calculated order, spins are opposed in all of the V–V pairs at 3.94 Å and in none at 5.57 Å. The real crystal's pattern can be another.", "The anisotropy is for 0 K, and includes the dipolar energy. We haven't tested the orbital moments against measurements.", "The remaining notes are on the crystal's structure and ground state.", "r²SCAN can give a metal moments that are too large, or that the real one lacks, and can choose the wrong order."], "structure": {"cell": {"a": 3.936, "c": 11.77}, "sites": [["Nb", "2g", 0, 0, 0.3266], ["V", "1a", 0, 0, 0], ["Pd", "1c", 0.5, 0.5, 0], ["Pd", "2e", 0, 0.5, 0.5], ["Pd", "2h", 0.5, 0.5, 0.3361], ["Pd", "4i", 0, 0.5, 0.1685]], "relaxed_in": "r²SCAN", "starting_structure": "a calculated one from the Alexandria database"}, "values": {"anisotropy_constant_MJ_per_m3": 0.32, "anisotropy_energy_meV_per_magnetic_atom": 0.36, "easy_axis": "c", "direction_is_clear_of_the_k_point_error": true, "orbital_moments_μB": {"spins along c": {"Nb": -0.015, "V": -0.008}, "spins along a": {"Nb": -0.011, "V": -0.008}}}, "ground_state": {"method": "r²SCAN", "program": "dft", "energy_above_hull_meV_per_atom": 41, "magnetic_order": "antiferromagnetic"}, "notes_on_the_results": {"notes": ["Spin–orbit coupling is added to the collinear state by second variation. In r²SCAN the spin moments within atomic spheres are Nb ±0.29, V ±2.28 μB.", "The easy axis is c. Spins at right angles to it, along a, cost 0.364 meV per magnetic atom more, so K = 0.320 MJ/m³, to within about 0.014 from the k-points and how they are summed.", "In meV per magnetic atom, the energy along a less that along c is made of +0.324 from spin–orbit coupling in second variation with smearing, +0.032 from removing the smearing and +0.007 from the dipolar fields between the atoms (without a sample's shape). Half the change in each element's spin–orbit energy is Nb +0.134, V +0.028, Pd +0.151. That splits what two elements cause together equally between them, and would add up to the first part if second order were exact.", "Orbital moments are means over a site's atoms, projected on orthogonalised (Löwdin) atomic orbitals, in second variation, and positive where parallel to the atom's spin.", "The dipolar part is summed over the spin density of the run without spin–orbit coupling. It leaves out each atom's field on itself, taking an atom to be all the points that lie nearest to it.", "In its projected form, r²SCAN sees the spin density only along the direction that is being tested, so a tilt of the spins away from that direction has no exchange field.", "The finest k-mesh has 1,176 points. The directions' energies are summed on it by tetrahedra, which have no smearing but converge more slowly with the k-mesh. The density, the spin and orbital moments and the elements' shares have a Gaussian smearing of 0.1 eV. The PAW data and the cutoff, of 429 eV, are the defaults of the DFT code."]}, "run_times": {"this_property": ["r²SCAN single point (24 atoms, 147 k-points, spin-polarised): 45 s on 8 vCPUs (Intel Xeon).", "NumPy and SciPy, dipolar sum over the spin density: 13 s on 8 vCPUs (Intel Xeon).", "r²SCAN single point with force-theorem magnetic anisotropy, continued from the converged state (24 atoms, 147 k-points, 1,176-point k-mesh for the non-self-consistent bands, spin-polarised): 7.5 min on 8 vCPUs (Intel Xeon).", "Together these used 67 vCPU-minutes."]}}